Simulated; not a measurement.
{"formula": "MnTe2S6", "space_group": "C2/m", "property": "surface energy and band edges", "of": {"face": "(1 0 0)", "termination": "S, with Te at 1.84 Å beneath it as cut"}, "method": {"name": "r²SCAN+rVV10 on a slab, with HSE06 for the band edges that are marked so", "program": "dft", "known_error": "Magnets with a gap are untested, and on ten faces of other crystals ionisation energies were on average 0.8 eV too low in r²SCAN and 0.4 eV off in HSE06, and up to 1.7 and 1.1 too low."}, "notes": ["The slab was started in the crystal's magnetic order, and no other was tried at the face.", "Layers, chains or molecules can stay where the learned potential left them, with forces under the limit, so the outer atoms' moves are unsure.", "The moments are sizes, for each element's outermost atoms, however deep those lie. Each is within a sphere whose radius is about 0.4 of its atom's shortest bond, so a change in that bond at the face changes the value by that alone.", "The cut isn't flat, but goes round some atoms.", "The cut breaks only long contacts, 5.2 Te–S (3.02 Å) per nm², for the two new faces together.", "The slab's atoms weren't shaken in DFT, so any distortion that orders the orbitals at the face may have been missed. In our tests with a U on six faces whose ions have a choice of orbitals, shaking lowered two surface energies, by 12 and 23%.", "The slab is bare and stoichiometric. A learned potential (PET-OMat) chose its cut and starting positions, from which r²SCAN+rVV10 relaxed it, with its middle held. A reconstruction may have been missed.", "The values leave out spin–orbit coupling.", "The remaining notes are on the crystal's structure and ground state.", "r²SCAN+rVV10 can choose the wrong magnetic order, or give one to a crystal that really has none."], "caution": "The crystal's structure or ground state is in some doubt; see the notes after the results.", "values": {"surface_energy_J_per_m2": 0.26, "ionisation_energy_eV": 5.74, "electron_affinity_eV": 5.6, "ionisation_energy_hse06_eV": 5.91, "electron_affinity_hse06_eV": 5.66, "gap_at_face_eV": 0.14, "tensile_surface_stress_averaged_over_directions_N_per_m": 0.2, "outer_atoms_move_out_from_slab_middle_A": {"S": -0.09}, "moment_within_spheres_of_topmost_atoms_μB": {"Mn": 2.9}, "their_moment_within_spheres_in_the_crystal_μB": {"Mn": 2.93}}, "structure": {"cell": {"a": 11.765, "b": 3.617, "c": 10.646, "beta": 114.26}, "sites": [["Mn", "2a", 0, 0, 0], ["Te", "4i", 0.3439, 0, 0.6807], ["S", "4i", 0.0247, 0, 0.7966], ["S", "4i", 0.3275, 0, 0.3898], ["S", "4i", 0.3525, 0, 0.9205]], "relaxed_in": "r²SCAN+rVV10", "starting_structure": "a calculated one from the Alexandria database", "slab": {"atoms": 72, "thickness_A": 21.5, "surface_cell": {"a": 3.62, "b": 21.29, "gamma": 90.0}}}, "ground_state": {"method": "r²SCAN+rVV10", "program": "dft", "energy_above_hull_meV_per_atom": 81, "magnetic_order": "antiferromagnetic"}, "notes_on_the_results": {"notes": ["The remaining notes are on the crystal's structure and ground state.", "Calculated moments can open a gap as narrow as this crystal's in one that is really a metal, as r²SCAN's do in TaSe₂, though a real gap may also be wider."]}, "run_times": {"this_property": ["The learned potential PET-OMat, first guess at the structure, which DFT may not use (18 atoms): 11 s on 4 vCPUs (Intel Xeon).", "The learned potential PET-OMat, screening and relaxations of candidate slabs, 4 runs: from 1.7 min (at most 96 atoms, 1 face) to 8.0 min (at most 96 atoms, 14 faces) on 16 vCPUs (AMD EPYC), summing to 15 min.", "r²SCAN+rVV10 relaxation in a fixed cell, 8 runs (spin-polarised, cell with vacuum): from 47 s (54 atoms, 14 k-points, 2 steps) to 5.0 min (90 atoms, 7 k-points, 5 steps) on 16 vCPUs, summing to 16 min.", "r²SCAN+rVV10 single point, 15 runs (spin-polarised): from 15 s (18 atoms, 96 k-points) to 8.3 min (90 atoms, 16 k-points, cell with vacuum) on 16 vCPUs (Intel Xeon), summing to 27 min.", "r²SCAN+rVV10 single point with band energies, 5 runs (spin-polarised): from 10 s (18 atoms, 54 k-points, bands at 1 k-point) to 7.2 min (90 atoms, 16 k-points, bands at 15 k-points, cell with vacuum) on 16 vCPUs (Intel Xeon), summing to 20 min.", "r²SCAN+rVV10 single point with band energies (18 atoms, 20 k-points, bands at 1 k-point, spin-polarised): 18 s on 4 vCPUs (Intel Xeon).", "HSE06 single point with band energies, 6 runs (18 atoms, 20 k-points, spin-polarised): from 33 s to 64 s (both of those: bands at 5 k-points) on 16 vCPUs, summing to 5.5 min.", "PBEsol+U single point, 6 runs (18 atoms, 12 k-points, spin-polarised): 13 to 28 s each on 4 vCPUs (Intel Xeon), summing to 2.1 min.", "PBEsol+U search for the lowest filling of the orbitals (18 atoms, 12 k-points, spin-polarised, light settings): 27 s on 4 vCPUs (Intel Xeon).", "HSE06 single point, 4 runs (5 k-points, spin-polarised, cell with vacuum): from 2.0 min (36 atoms) to 14 min (54 atoms) on 16 vCPUs (Intel Xeon), summing to 33 min.", "Together these used 31 vCPU-hours.", "These runs were for 4 cuts of its faces together."]}}